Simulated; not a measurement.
{"material": "amorphous SiO₂/largely crystalline HfO₂ with an oxide layer of 75% U and 25% Te", "family": "dipole layers between amorphous silica and largely crystalline hafnia", "design": {"dopant": "Te", "codopant": "U", "share": 75}, "added_cations_1e14_per_cm2": {"Te": 1.81, "U": 5.44}, "method": "Learned potentials made this structure. NEP89 quenched the two films, and PET-MAD relaxed them, and then, with every mass set to 25 u, melted the middle of the stack at 5000 K, held it at 3200 K for 4.5 ps, cooled it to 1400 K in 9 ps and then to 100 K, and relaxed it. r²SCAN at 500 eV (PAW, Γ point, dipole correction) then relaxed it for up to 12 steps, towards 0.12 eV/Å. Atoms tagged 0 stayed where the potentials put them, and those tagged 2 moved as one body. The undoped stacks' and crystalline oxides' values were calculated beforehand in the DFT code, with the same PAW files. A threshold shift is the vacuum step of a blank, which is the same stack with a layer of HfO₂, less this stack's.", "check_against_measurements": "This method missed its check: for six elements, differences between mean shifts were 0.32 V off, where 0.25 was allowed and predicting no change gives 0.44. That supports a large change's direction, and not its size. The other quantities are unchecked. No measured shift was compared for Te. No measured shift was compared for U.", "limits": "There is no silicon channel, gate metal or fixed charge, and the layer was put at the interface by hand. The potentials have no explicit long-range electrostatics. PET-MAD's energies favour large dipoles more than r²SCAN's do, so it probably exaggerates differences between layers. The slab's free faces can set its gap. The melt's height is fixed by an assumed volume for each oxide, which the added thickness mostly repeats.", "note": "This is one small glass. Its step scatters from glass to glass by 0.6 to 1.2 V, depending on the layer, so only the mean of many is a prediction. A state's shares are as the DFT code divides it among the atoms, and another division would give other shares.", "zero_of_the_shifts": "The blank only adds HfO₂ to HfO₂, which should shift nothing, yet its vacuum step lies 0.26 ± 0.05 V from that of the stack with no layer, for an unknown cause. So the zero of these shifts is unsure by about that much, and those from the blank were mostly more negative than the measured ones.", "threshold_shift_of_all_cells_V": {"mean": -0.305, "standard_error": 0.071, "cells": 121, "mean_from_the_stack_with_no_layer": -0.029}, "r2SCAN": {"vacuum_step_hafnia_less_silica_eV": -0.469, "slab_gap_eV": 1.56, "highest_filled_state_shares": {"Si": 0.0, "O": 0.95, "Hf": 0.05, "U": 0.0, "Te": 0.0}, "lowest_empty_state_shares": {"Si": 0.0, "O": 0.08, "Hf": 0.0, "U": 0.91, "Te": 0.0}, "threshold_shift_V": -1.004, "largest_force_left_eV_per_angstrom": 0.072, "dopants": {"Te": {"effective_coordination_number": 3.39, "oxygen_bond_angstrom": 1.94, "share_of_its_oxygens_on_Si": 0.14, "share_of_its_oxygens_on_Hf": 0.57}, "U": {"effective_coordination_number": 4.73, "oxygen_bond_angstrom": 2.027, "share_of_its_oxygens_on_Si": 0.08, "share_of_its_oxygens_on_Hf": 0.62}}, "Si_O_Si_bridges": 46, "oxygens_on_one_Si": 4, "O_O_bonds": 0}, "structure_from_the_learned_potentials": {"cell_angstrom": [10.5, 10.5, 30.0], "elements": "Si Si O O O O O Si O O Si O O O Si O O O Si O O Si Si O O O O Si O O O O Si O Si O Si O Si O O O O O Si O Si Si Si O O Si Si O O O O O O Si O O O O O Si O Si Si O Si O O O O Hf O Hf Hf Hf O O O O O O Hf Hf Hf O O O Hf Hf Hf O O O O O Hf O O O O Hf Hf O O Hf O Hf O O O Hf Hf O O O Hf Hf O O Hf O Hf Hf O Hf O Hf O O O O O O O O O O O O O O U O O U O U O U U O O O O O O O O O O O O Te U O O O Te O", "tags": "000111010100000011001001000110110001111011011111100000000101101100010110222122122112112112122112112122221111222212121212121111222122111111112222111111111111111111111111111111", "positions_angstrom": [[7.484, 8.54, 6.049], [7.099, 0.85, 6.038], [1.597, 6.34, 5.707], [9.212, 3.945, 20.657], [0.461, 0.873, 16.765], [1.309, 9.569, 14.736], [4.735, 9.194, 8.716], [1.692, 9.052, 11.415], [6.748, 2.186, 5.171], [10.033, 1.474, 11.154], [2.865, 2.581, 6.174], [6.34, 3.605, 7.282], [8.898, 7.745, 6.096], [1.711, 3.65, 5.737], [1.023, 4.974, 6.348], [5.766, 0.5, 6.937], [4.709, 6.016, 11.219], [8.61, 10.19, 17.591], [5.43, 6.338, 5.812], [4.28, 2.982, 5.534], [6.974, 2.394, 11.057], [6.027, 9.98, 8.188], [9.657, 0.68, 7.868], [2.255, 5.177, 11.99], [5.428, 6.012, 7.428], [2.886, 7.628, 7.664], [1.308, 4.886, 7.95], [3.311, 5.358, 10.744], [0.205, 6.062, 10.541], [9.919, 5.189, 6.156], [6.599, 0.418, 9.344], [6.881, 3.735, 19.063], [6.574, 5.019, 8.064], [10.076, 2.051, 8.662], [5.82, 3.424, 5.741], [1.326, 3.122, 10.036], [6.703, 0.82, 10.883], [3.616, 2.018, 12.785], [5.883, 5.984, 12.38], [6.456, 7.503, 5.383], [3.32, 1.395, 10.187], [9.106, 3.796, 10.459], [7.07, 8.876, 7.597], [2.489, 6.249, 9.65], [7.499, 3.925, 10.811], [6.682, 4.621, 9.598], [0.93, 6.168, 12.058], [3.732, 0.853, 11.667], [9.513, 10.482, 10.774], [3.097, 2.569, 7.773], [2.08, 8.963, 5.577], [1.762, 10.338, 6.408], [2.645, 7.499, 6.059], [8.332, 1.097, 7.057], [2.472, 10.2, 7.852], [7.482, 9.965, 5.237], [10.321, 6.966, 8.107], [2.347, 8.848, 9.96], [4.007, 6.961, 5.37], [0.941, 6.087, 9.064], [2.738, 10.119, 12.123], [2.395, 1.121, 5.653], [9.417, 10.194, 9.158], [3.721, 3.968, 9.987], [0.201, 0.15, 6.737], [9.241, 6.435, 6.986], [7.943, 5.784, 7.677], [10.263, 2.69, 10.111], [3.154, 8.936, 8.585], [0.137, 9.505, 11.359], [2.817, 2.76, 9.404], [5.884, 4.93, 5.085], [5.766, 4.144, 22.899], [5.768, 7.645, 22.892], [8.294, 0.651, 23.093], [0.691, 7.772, 20.708], [8.291, 7.649, 23.09], [4.509, 0.645, 24.476], [5.662, 0.688, 20.791], [9.759, 4.147, 24.488], [3.039, 7.642, 23.083], [2.467, 0.444, 19.177], [3.712, 0.633, 15.192], [0.519, 0.658, 22.895], [10.141, 7.822, 16.416], [1.442, 5.865, 21.144], [4.511, 4.143, 24.481], [3.958, 5.599, 15.356], [3.455, 9.359, 18.72], [5.799, 2.397, 24.856], [5.012, 9.841, 17.538], [0.515, 4.145, 22.905], [9.76, 7.648, 24.477], [8.558, 9.499, 19.623], [8.438, 2.417, 19.708], [3.36, 2.391, 24.911], [1.622, 9.424, 21.312], [7.072, 2.386, 21.279], [0.551, 9.4, 24.839], [7.059, 9.371, 21.241], [1.928, 9.396, 23.372], [0.517, 7.644, 22.894], [3.043, 0.648, 23.085], [3.361, 9.393, 24.897], [7.734, 6.827, 14.68], [0.933, 0.658, 20.455], [5.633, 4.039, 20.685], [4.237, 4.178, 19.068], [8.61, 5.903, 24.909], [9.763, 0.649, 24.479], [5.77, 0.655, 22.897], [1.924, 2.395, 23.384], [4.973, 9.022, 13.778], [5.799, 9.396, 24.843], [2.338, 9.036, 16.957], [7.176, 5.897, 23.381], [0.599, 4.007, 20.776], [8.291, 4.148, 23.102], [9.319, 0.686, 20.506], [3.361, 5.898, 24.907], [5.89, 7.613, 20.672], [7.178, 9.4, 23.38], [1.655, 2.388, 21.303], [7.078, 8.761, 16.166], [6.686, 0.242, 16.978], [4.596, 2.302, 20.816], [4.508, 7.642, 24.471], [1.923, 5.892, 23.384], [8.612, 9.398, 24.908], [7.122, 3.922, 17.006], [0.55, 5.9, 24.855], [7.175, 2.399, 23.387], [1.633, 7.661, 12.199], [4.609, 9.433, 20.425], [9.303, 7.849, 20.507], [0.147, 9.44, 19.07], [6.794, 5.89, 21.193], [4.266, 5.941, 20.853], [0.135, 4.927, 16.152], [4.726, 7.541, 15.951], [8.612, 2.398, 24.915], [5.799, 5.896, 24.848], [0.551, 2.395, 24.858], [3.04, 4.144, 23.099], [3.547, 3.555, 15.18], [6.616, 7.437, 12.412], [6.951, 9.061, 13.774], [0.204, 2.304, 19.242], [8.763, 9.152, 13.815], [3.2, 5.793, 19.106], [10.416, 5.884, 13.268], [3.14, 8.985, 14.993], [7.124, 8.072, 18.975], [0.125, 9.587, 16.76], [9.242, 5.867, 15.21], [2.887, 5.742, 17.174], [5.331, 0.382, 11.648], [8.14, 4.154, 15.247], [6.241, 2.179, 16.63], [5.145, 5.578, 13.757], [5.569, 5.222, 16.651], [6.741, 0.291, 14.828], [9.028, 3.187, 17.698], [1.025, 4.654, 18.826], [7.986, 5.953, 17.204], [6.931, 0.744, 19.158], [2.257, 7.65, 19.284], [4.603, 2.156, 14.501], [6.341, 7.236, 17.18], [4.835, 7.261, 18.769], [7.978, 10.413, 11.435], [7.056, 4.843, 12.062], [0.462, 3.287, 17.541], [2.674, 7.073, 14.673]]}, "structure_after_r2SCAN": {"cell_angstrom": [10.5, 10.5, 30.0], "elements": "Si Si O O O O O Si O O Si O O O Si O O O Si O O Si Si O O O O Si O O O O Si O Si O Si O Si O O O O O Si O Si Si Si O O Si Si O O O O O O Si O O O O O Si O Si Si O Si O O O O Hf O Hf Hf Hf O O O O O O Hf Hf Hf O O O Hf Hf Hf O O O O O Hf O O O O Hf Hf O O Hf O Hf O O O Hf Hf O O O Hf Hf O O Hf O Hf Hf O Hf O Hf O O O O O O O O O O O O O O U O O U O U O U U O O O O O O O O O O O O Te U O O O Te O", "tags": "000111010100000011001001000110110001111011011111100000000101101100010110222122122112112112122112112122221111222212121212121111222122111111112222111111111111111111111111111111", "positions_angstrom": [[7.484, 8.54, 6.049], [7.099, 0.85, 6.038], [1.597, 6.34, 5.707], [9.475, 3.671, 20.466], [0.708, 0.644, 16.543], [1.542, 9.328, 14.591], [4.735, 9.194, 8.716], [1.741, 9.021, 11.419], [6.748, 2.186, 5.171], [10.082, 1.443, 11.144], [2.865, 2.581, 6.174], [6.34, 3.605, 7.282], [8.898, 7.745, 6.096], [1.711, 3.65, 5.737], [1.023, 4.974, 6.348], [5.766, 0.5, 6.937], [4.813, 6.0, 11.132], [8.849, 9.939, 17.349], [5.43, 6.338, 5.812], [4.28, 2.982, 5.534], [7.068, 2.33, 11.033], [6.027, 9.98, 8.188], [9.657, 0.68, 7.868], [2.366, 5.144, 11.936], [5.428, 6.012, 7.428], [2.886, 7.628, 7.664], [1.308, 4.886, 7.95], [3.403, 5.341, 10.681], [0.272, 6.048, 10.522], [9.919, 5.189, 6.156], [6.65, 0.376, 9.346], [7.144, 3.46, 18.862], [6.574, 5.019, 8.064], [10.076, 2.051, 8.662], [5.82, 3.424, 5.741], [1.386, 3.078, 10.031], [6.767, 0.763, 10.887], [3.685, 1.99, 12.726], [6.0, 5.924, 12.28], [6.456, 7.503, 5.383], [3.38, 1.352, 10.146], [9.18, 3.778, 10.448], [7.07, 8.876, 7.597], [2.545, 6.223, 9.613], [7.575, 3.863, 10.768], [6.733, 4.566, 9.578], [1.044, 6.124, 12.007], [3.793, 0.814, 11.623], [9.571, 10.452, 10.77], [3.097, 2.569, 7.773], [2.08, 8.963, 5.577], [1.762, 10.338, 6.408], [2.645, 7.499, 6.059], [8.332, 1.097, 7.057], [2.472, 10.2, 7.852], [7.482, 9.965, 5.237], [10.321, 6.966, 8.107], [2.34, 8.814, 9.944], [4.007, 6.961, 5.37], [0.976, 6.092, 9.043], [2.82, 10.072, 12.088], [2.395, 1.121, 5.653], [9.452, 10.18, 9.154], [3.793, 3.936, 9.947], [0.201, 0.15, 6.737], [9.241, 6.435, 6.986], [7.943, 5.784, 7.677], [10.322, 2.664, 10.109], [3.154, 8.936, 8.585], [0.189, 9.479, 11.366], [2.869, 2.73, 9.398], [5.884, 4.93, 5.085], [6.067, 3.859, 22.686], [6.069, 7.36, 22.679], [8.594, 0.366, 22.88], [0.964, 7.478, 20.527], [8.592, 7.364, 22.877], [4.81, 0.359, 24.263], [5.941, 0.42, 20.604], [10.06, 3.862, 24.275], [3.34, 7.356, 22.87], [2.73, 0.24, 19.016], [3.884, 0.52, 15.061], [0.82, 0.372, 22.682], [10.325, 7.564, 16.285], [1.741, 5.579, 20.923], [4.812, 3.857, 24.269], [4.099, 5.446, 15.238], [3.667, 9.14, 18.606], [6.1, 2.111, 24.643], [5.165, 9.715, 17.413], [0.816, 3.86, 22.692], [10.06, 7.363, 24.264], [8.836, 9.247, 19.393], [8.719, 2.159, 19.506], [3.661, 2.105, 24.698], [1.895, 9.144, 21.079], [7.356, 2.097, 21.064], [0.852, 9.114, 24.626], [7.363, 9.093, 21.011], [2.229, 9.11, 23.159], [0.818, 7.358, 22.681], [3.344, 0.362, 22.873], [3.662, 9.107, 24.684], [7.857, 6.651, 14.691], [1.189, 0.4, 20.282], [5.896, 3.763, 20.494], [4.498, 3.91, 18.842], [8.911, 5.618, 24.697], [10.064, 0.363, 24.267], [6.071, 0.37, 22.684], [2.224, 2.11, 23.172], [5.159, 8.872, 13.76], [6.1, 9.11, 24.631], [2.551, 8.835, 16.801], [7.476, 5.612, 23.168], [0.858, 3.727, 20.578], [8.592, 3.863, 22.889], [9.582, 0.416, 20.294], [3.662, 5.612, 24.695], [6.2, 7.344, 20.485], [7.479, 9.114, 23.167], [1.934, 2.118, 21.087], [7.159, 8.615, 16.021], [6.868, 0.044, 16.864], [4.878, 2.024, 20.605], [4.809, 7.357, 24.258], [2.224, 5.607, 23.171], [8.913, 9.113, 24.695], [7.369, 3.655, 16.836], [0.851, 5.614, 24.643], [7.476, 2.113, 23.174], [1.706, 7.621, 12.177], [4.888, 9.159, 20.254], [9.591, 7.593, 20.246], [0.417, 9.217, 18.797], [7.095, 5.629, 20.961], [4.56, 5.577, 20.706], [0.362, 4.703, 15.982], [4.884, 7.346, 15.911], [8.912, 2.112, 24.702], [6.1, 5.611, 24.635], [0.852, 2.109, 24.646], [3.341, 3.858, 22.886], [3.727, 3.404, 15.09], [6.789, 7.353, 12.298], [7.234, 8.9, 13.702], [0.464, 2.051, 19.034], [9.058, 8.954, 13.855], [3.455, 5.505, 18.977], [10.531, 5.783, 13.196], [3.401, 8.834, 14.883], [7.377, 7.866, 18.713], [0.333, 9.368, 16.559], [9.469, 5.701, 15.122], [3.106, 5.481, 17.043], [5.385, 0.339, 11.63], [8.391, 4.002, 15.083], [6.431, 1.97, 16.444], [5.277, 5.505, 13.646], [5.845, 4.994, 16.429], [7.056, 0.136, 14.659], [9.292, 2.924, 17.48], [1.25, 4.402, 18.621], [8.243, 5.698, 17.105], [7.208, 0.49, 18.941], [2.535, 7.373, 19.114], [4.756, 2.029, 14.376], [6.597, 6.95, 16.983], [5.132, 6.941, 18.627], [8.039, 10.344, 11.452], [7.153, 4.774, 12.018], [0.727, 3.044, 17.34], [2.876, 6.918, 14.532]]}, "run_times": ["melt and quench of 2 cells with the learned potential PET-MAD, 64 runs (174 atoms): 2,227 to 6,177 s each on 4 vCPUs (AMD EPYC, Intel Xeon).", "r²SCAN relaxation, 127 runs (174 atoms): 573 to 6,241 s each on 16 vCPUs (AMD EPYC, Intel Xeon).", "HSE06 single point, 4 runs (174 atoms): 844 to 1,177 s each on 16 vCPUs (AMD EPYC)."]}